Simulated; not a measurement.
{"series": "Core levels of the products of the adsorption of ethyl compounds, EtX, on bare GaN(10-10)", "what_changes": "the head group X", "about": "These values are gathered from the members' own records, and the series may have further members that aren't given here. A pair of members is compared in the methods that have both. The methods disagree on it if two put it in opposite orders, each by more than any stated margin, and it's otherwise too close to tell if one is within that margin. Signs are counted likewise. A percentage is null where the mean size is within the margin. Agreement between methods doesn't show that they're right.", "quantities": [{"quantity": "shift of the named atom's line from the free molecule's, in eV", "methods_and_checks": ["Plane-wave PAW DFT in VASP 6.6.1, as the difference of total energies with and without a core hole, corrected on a surface for the hole's periodic images. Each functional takes the same structure, which r²SCAN+rVV10 in our DFT code relaxed, mostly from a learned potential's proposal. Each element's binding energies are tied to one measured line, so the functionals' agreement on their size shows little, and it's their changes between members that test them. The runs have a frozen core, and on our test molecules r²SCAN's 2p shifts of Al, Si, P and S were on average 6 to 7% larger than all-electron PySCF's, by up to 0.6 eV, and some metals' were off by as large a share or more. A small shift whose initial- and final-state parts nearly cancel can be off by a larger one. A member with unlike atoms of an element gives the sort that its note names. Unless the quantity names an element, that atom can be of another element from one member to the next, as the one that binds comes first. Outside metals each face has its own zero, its vacuum level, so a change of binding energy between faces includes that of their potentials, and spectra wouldn't show it as it stands. Members can differ in their site and coverage, and their own records have the known errors."], "members": [{"member": "EtOH", "note": "1s of O in C2H5O, bonded to C, and to Ga of the surface; counted from free EtOH's O bonded to H and C; its sort is unchecked against measurements", "r²SCAN": -3.39, "HSE06": -3.47, "PBEsol": -3.29}, {"member": "EtSH", "note": "2p3/2 of S in C2H5S, bonded to C, and to Ga of the surface; counted from free EtSH's S bonded to H and C; its sort is unchecked against measurements", "r²SCAN": -2.66, "HSE06": -2.73, "PBEsol": -2.58}], "agreement": {"margin": 0.1, "all methods": {"on_each_member's_sign": {"agree": 2, "disagree": 0}, "on_each_pair's_order": {"agree": 1, "disagree": 0}}, "HSE06 against r²SCAN": {"on_each_member's_sign": {"agree": 2, "disagree": 0}, "on_each_pair's_order": {"agree": 1, "disagree": 0}, "mean_difference": -0.075, "mean_absolute_difference_as_percent_of_the_mean_size": 2.5, "mean_absolute_difference_in_changes_between_members_as_percent_of_their_mean_size": 1.4}, "PBEsol against r²SCAN": {"on_each_member's_sign": {"agree": 2, "disagree": 0}, "on_each_pair's_order": {"agree": 1, "disagree": 0}, "mean_difference": 0.09, "mean_absolute_difference_as_percent_of_the_mean_size": 3.0, "mean_absolute_difference_in_changes_between_members_as_percent_of_their_mean_size": 2.7}}}, {"quantity": "C 1s binding energy from the clean face's vacuum level, in eV", "methods_and_checks": ["Plane-wave PAW DFT in VASP 6.6.1, as the difference of total energies with and without a core hole, corrected on a surface for the hole's periodic images. Each functional takes the same structure, which r²SCAN+rVV10 in our DFT code relaxed, mostly from a learned potential's proposal. Each element's binding energies are tied to one measured line, so the functionals' agreement on their size shows little, and it's their changes between members that test them. The runs have a frozen core, and on our test molecules r²SCAN's 2p shifts of Al, Si, P and S were on average 6 to 7% larger than all-electron PySCF's, by up to 0.6 eV, and some metals' were off by as large a share or more. A small shift whose initial- and final-state parts nearly cancel can be off by a larger one. A member with unlike atoms of an element gives the sort that its note names. Unless the quantity names an element, that atom can be of another element from one member to the next, as the one that binds comes first. Outside metals each face has its own zero, its vacuum level, so a change of binding energy between faces includes that of their potentials, and spectra wouldn't show it as it stands. Members can differ in their site and coverage, and their own records have the known errors."], "members": [{"member": "EtOH", "note": "1s of C in C2H5O, bonded to 2 H, O and C; its sort is unchecked against measurements", "r²SCAN": 290.54, "HSE06": 290.53, "PBEsol": 290.55}, {"member": "EtSH", "note": "1s of C in C2H5S, bonded to 2 H, C and S; its sort is unchecked against measurements", "r²SCAN": 289.79, "HSE06": 289.76, "PBEsol": 289.82}], "agreement": {"margin": 0.1, "all methods": {"on_each_member's_sign": {"agree": 2, "disagree": 0}, "on_each_pair's_order": {"agree": 1, "disagree": 0}}, "HSE06 against r²SCAN": {"on_each_member's_sign": {"agree": 2, "disagree": 0}, "on_each_pair's_order": {"agree": 1, "disagree": 0}, "mean_difference": -0.02, "mean_absolute_difference_as_percent_of_the_mean_size": 0.0, "mean_absolute_difference_in_changes_between_members_as_percent_of_their_mean_size": 2.7}, "PBEsol against r²SCAN": {"on_each_member's_sign": {"agree": 2, "disagree": 0}, "on_each_pair's_order": {"agree": 1, "disagree": 0}, "mean_difference": 0.02, "mean_absolute_difference_as_percent_of_the_mean_size": 0.0, "mean_absolute_difference_in_changes_between_members_as_percent_of_their_mean_size": 2.7}}}, {"quantity": "shift from the substrate's own line, of a surface atom that the species has changed, in eV", "methods_and_checks": ["Plane-wave PAW DFT in VASP 6.6.1, as the difference of total energies with and without a core hole, corrected on a surface for the hole's periodic images. Each functional takes the same structure, which r²SCAN+rVV10 in our DFT code relaxed, mostly from a learned potential's proposal. Each element's binding energies are tied to one measured line, so the functionals' agreement on their size shows little, and it's their changes between members that test them. The runs have a frozen core, and on our test molecules r²SCAN's 2p shifts of Al, Si, P and S were on average 6 to 7% larger than all-electron PySCF's, by up to 0.6 eV, and some metals' were off by as large a share or more. A small shift whose initial- and final-state parts nearly cancel can be off by a larger one. A member with unlike atoms of an element gives the sort that its note names. Unless the quantity names an element, that atom can be of another element from one member to the next, as the one that binds comes first. Outside metals each face has its own zero, its vacuum level, so a change of binding energy between faces includes that of their potentials, and spectra wouldn't show it as it stands. Members can differ in their site and coverage, and their own records have the known errors."], "members": [{"member": "EtOH", "note": "2p3/2 of surface Ga bonded to 3 N, and to O of the species; its sort is unchecked against measurements", "r²SCAN": 0.18, "HSE06": 0.21, "PBEsol": 0.16}, {"member": "EtSH", "note": "2p3/2 of surface Ga bonded to 3 N, and to S of the species; its sort is unchecked against measurements", "r²SCAN": 0.28, "HSE06": 0.31, "PBEsol": 0.25}], "agreement": {"margin": 0.1, "all methods": {"on_each_member's_sign": {"agree": 2, "disagree": 0}, "on_each_pair's_order": {"agree": 0, "disagree": 0, "too_close_to_tell": 1}}, "HSE06 against r²SCAN": {"on_each_member's_sign": {"agree": 2, "disagree": 0}, "on_each_pair's_order": {"agree": 0, "disagree": 0, "too_close_to_tell": 1}, "mean_difference": 0.03, "mean_absolute_difference_as_percent_of_the_mean_size": 13.0, "mean_absolute_difference_in_changes_between_members_as_percent_of_their_mean_size": 0.0}, "PBEsol against r²SCAN": {"on_each_member's_sign": {"agree": 2, "disagree": 0}, "on_each_pair's_order": {"agree": 0, "disagree": 0, "too_close_to_tell": 1}, "mean_difference": -0.025, "mean_absolute_difference_as_percent_of_the_mean_size": 10.9, "mean_absolute_difference_in_changes_between_members_as_percent_of_their_mean_size": 10.0}}}]}